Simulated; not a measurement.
{"formula": "La3Ag4Ga2", "space_group": "C2/m", "property": "relaxed structure and formation energy", "method": {"name": "r²SCAN", "program": "dft", "known_error": "On alloys and other crystals with few anions or none in our tests, it missed measured formation enthalpies by 0.05 eV per atom and volumes by 1.5% on average. Its competing phases and elements may have used any of our builds. Put on one zero, their energies agreed within 0.13 meV per atom in nine of ten, but about one magnetic run in fifty ended in another state."}, "notes": ["A learned potential took the relaxation's first steps, and DFT finished it. No distortion of lower symmetry was looked for, except any that an order of spins or orbitals brings, so the crystal may be unstable against one.", "The hull is built from a list of measured and predicted phases of these elements, in the same method. Most of those were relaxed by a learned potential and then loosely by DFT, which in a few left the potential's cell as it was.", "In our tests the cohesive energies of 22 transition metals missed by 0.4 eV per atom on average, and a compound carries its elements' errors in proportion.", "The states at the Fermi level are averaged over about 0.1 eV.", "A label such as La1 counts that element's sites, in the structure's order.", "The formation energy is relative to double hcp La, fcc Ag and α-Ga.", "Our list of phases has no other structure of this formula, so none was compared."], "values": {"formation_energy_eV_per_atom": -0.434, "energy_above_hull_meV_per_atom": 42, "cohesive_energy_eV_per_atom": 3.65, "band_gap_eV": 0.0, "states_at_fermi_level_per_eV_per_atom": 0.83, "unenhanced_sommerfeld_coefficient_mJ_per_K2_per_mol_of_atoms": 1.96, "density_g_per_cm3": 7.49, "volume_Å3_per_atom": 24.33, "magnetic_order": "none", "dimensions_of_bonding": 3, "is_polar": false, "nearest_neighbours_Å": {"Ag–Ga": 2.67, "La–Ag": 3.25}, "neighbours": {"La1": "8 Ag (4 at 3.25, 2 at 3.35 and 2 at 3.44 Å), 4 Ga at 3.37 Å and 2 La at 3.84 Å", "La2": "8 Ag at 3.26 to 3.39 Å, 4 Ga (1 at 3.28, 1 at 3.30 and 2 at 3.32 Å) and 2 La at 3.74 and 3.84 Å", "Ag1": "2 Ga at 2.67 Å, 1 Ag at 2.87 Å and 6 La at 3.26 to 3.39 Å", "Ag2": "1 Ga at 2.67 Å, 2 Ag at 2.81 Å and 6 La at 3.25 to 3.44 Å", "Ga": "3 Ag at 2.67 Å and 6 La at 3.28 to 3.37 Å"}, "lowest_mixture_of_other_formulas": [{"formula": "LaAgGa", "space_group": "Imm2", "share_of_atoms": 0.667, "formation_energy_eV_per_atom": -0.565, "structure_is_by_analogy": true}, {"formula": "LaAg2", "space_group": "Imma", "share_of_atoms": 0.333, "formation_energy_eV_per_atom": -0.3, "structure_is_from": "the Materials Project"}], "energy_above_that_mixture_meV_per_atom": 42}, "structure": {"cell": {"a": 11.209, "b": 4.69, "c": 8.997, "beta": 112.17}, "sites": [["La", "2a", 0, 0, 0], ["La", "4i", 0.339, 0, 0.3304], ["Ag", "4i", 0.0715, 0, 0.3972], ["Ag", "4i", 0.2864, 0, 0.9425], ["Ga", "4i", 0.3814, 0, 0.7119]], "relaxed_in": "r²SCAN", "before_relaxation": {"source": "a calculated one from the Alexandria database", "space_group": "C2/m", "cell": {"a": 11.164, "b": 4.758, "c": 9.058, "beta": 114.41}, "sites": [["La", "2a", 0, 0, 0], ["La", "4i", 0.3402, 0, 0.3295], ["Ag", "4i", 0.0745, 0, 0.4007], ["Ag", "4i", 0.2859, 0, 0.9426], ["Ga", "4i", 0.3769, 0, 0.708]]}}, "notes_on_the_results": {"notes": ["No lower state came from starting with parallel or opposed spins."]}, "run_times": {"relaxation_and_ground_state": ["The learned potential PET-MAD, first guess at the structure, which DFT may not use (9 atoms): 14 s on 4 vCPUs (AMD EPYC).", "r²SCAN single point, 3 runs (9 atoms): from 15 s (180 k-points, light settings) to 23 s (50 k-points, spin-polarised) on 4 vCPUs (AMD EPYC), summing to 54 s.", "r²SCAN single point, 9 runs: from 9 s (9 atoms, 180 k-points, spin-polarised, light settings) to 27 s (18 atoms, 96 k-points, spin-polarised, light settings) on 16 vCPUs (AMD EPYC), summing to 2.7 min.", "r²SCAN relaxation (9 atoms, 192 k-points, 6 steps): 20 s on 16 vCPUs (AMD EPYC).", "r²SCAN single point with band energies (9 atoms, 240 k-points, bands at 298 k-points): 22 s on 16 vCPUs (AMD EPYC).", "Together these used 59 vCPU-minutes."]}}